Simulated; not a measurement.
{"formula": "Nb2V2Mo3", "space_group": "C2/m", "property": "optical response and colour of a metal", "method": {"name": "r²SCAN", "program": "dft", "known_error": "In our tests on 21 metals, its reflectance near 633 nm missed the measured one by 4 percentage points in the median, but by 19 to 28 in copper, TiN and AuAl₂, and in an earlier test by 38 in VN."}, "notes": ["The spectrum is that of independent particles, without local fields or spin–orbit coupling. The free electrons' damping isn't calculated, but taken as 0.1 eV. The transitions between bands are smeared by 0.1 eV, and their lifetimes, which would smooth peaks and dips, are left out.", "A reflectance is a flat surface's at normal incidence, and the colour is that of its mirror reflection in daylight. They and ε are means over polarisations. The film is free-standing and has that mean ε, and the sunlight is AM1.5G. The sphere is far smaller than the wavelength, and a value for a range is a mean over photon energy.", "The lowest plasmon is taken as the first energy at which ε₁ rises through zero with an ε₂ under 2, or under 5 if that zero is sharp. The strongest peak of energy loss can lie far higher. Over 8 eV ε₁ often grazes zero, so the plasmon can be many eV wide, and another zero could have counted. Its energy hasn't been tested against measurement."], "structure": {"cell": {"a": 18.007, "b": 4.361, "c": 2.785, "beta": 95.2}, "sites": [["Nb", "4i", 0.29, 0, 0.8512], ["V", "4i", 0.4345, 0, 0.2939], ["Mo", "2a", 0, 0, 0], ["Mo", "4i", 0.1376, 0, 0.4201]], "relaxed_in": "r²SCAN", "starting_structure": "a calculated one from the Alexandria database"}, "values": {"unscreened_plasma_energy_of_free_electrons_eV": 5.76, "least_unscreened_plasma_energy_over_polarisations_eV": 4.94, "polarisation_of_plasmon_and_onset": "in the direction in which the crystal conducts best", "lowest_plasmon_eV": 10.97, "interband_onset_eV": null, "reflectance_percent": {"450 nm": 59, "550 nm": 62, "633 nm": 63, "650 nm": 63}, "permittivity_at_633_nm": {"ε1": -4.8, "ε2": 30}, "interband_ε2": {"0.5 eV": 148, "0.75 eV": 76, "1 eV": 46, "1.25 eV": 36, "1.5 eV": 33, "2 eV": 29, "3 eV": 21, "5 eV": 15}, "plasmonic_quality_−ε1/ε2_at_633_nm": 0.16, "colour_CIELAB": {"L*": 83, "a*": 0, "b*": 3, "C*": 3}, "sunlight_absorbed_by_an_opaque_piece_percent": 32, "daylight_through_a_10_nm_film_percent": 15, "width_of_hyperbolic_range_eV": 0.0, "absorption_of_a_small_sphere_in_water_um2_per_um3": {"400 to 700 nm": 11, "700 to 1350 nm": 3.5}, "mean_interband_ε2_from_800_to_2500_nm": 59}, "ground_state": {"method": "r²SCAN", "program": "dft", "energy_above_hull_meV_per_atom": 54, "magnetic_order": "none"}, "notes_on_the_results": {"notes": ["The free electrons' plasma energy is 5.76 eV (7.0 perpendicular to the ab plane, 5.1 along b and 4.9 along a). The plasmon is given for light polarised in the direction in which the crystal conducts best. With the transitions between bands, the lowest plasmon lies at 10.97 eV, where that polarisation's ε₁ rises through zero and ε₂, with the free electrons' part, is 0.90.", "For light polarised in the direction in which the crystal conducts best, the ε₂ of the transitions between bands is already over 1 at 0.3 eV, the lowest energy that is looked at, so no onset is given. A clear window, in which it stays under 1 just above the plasmon, is looked for only where the plasmon lies under 5 eV.", "At 633 nm, depending on the polarisation, the reflectance runs from 60 to 64%, a contrast of 4 points.", "The absorption of a small sphere of it in water has no strong, clear peak between 0.5 and 5 eV, but rises to 28 μm² per μm³ by 5 eV. The sphere's plasmon needs ε₁ near −3.5 and a small ε₂.", "From 3.18 eV to 3.67 eV, ε₁ is negative for one polarisation and positive for another. But to count as hyperbolic it has to be larger in size than ε₂ in both, and no such range is 0.05 eV wide. Within that stretch it comes nearest at 3.45 eV, where ε is −1.2 + 21i along c and 1.2 + 22i perpendicular to the bc plane."]}, "run_times": {"this_property": ["r²SCAN single point with independent-particle optics (7 atoms, 520 k-points, 260-point k-mesh for the optics, 118 bands, k·p interpolation between the k-points): 79 s on 4 vCPUs (AMD EPYC)."]}}